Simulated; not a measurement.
{"formula": "Pd8BBi2", "space_group": "C2/m", "property": "optical response and colour of a metal", "method": {"name": "r²SCAN", "program": "dft", "known_error": "In our tests on 21 metals, its reflectance near 633 nm missed the measured one by 4 percentage points in the median, but by 19 to 28 in copper, TiN and AuAl₂, and in an earlier test by 38 in VN."}, "notes": ["The spectrum is that of independent particles, without local fields or spin–orbit coupling. The free electrons' damping isn't calculated, but taken as 0.1 eV. The transitions between bands are smeared by 0.1 eV, and their lifetimes, which would smooth peaks and dips, are left out.", "A reflectance is a flat surface's at normal incidence, and the colour is that of its mirror reflection in daylight. They and ε are means over polarisations. The film is free-standing and has that mean ε, and the sunlight is AM1.5G. The sphere is far smaller than the wavelength, and a value for a range is a mean over photon energy.", "The lowest plasmon is taken as the first energy at which ε₁ rises through zero with an ε₂ under 2, or under 5 if that zero is sharp."], "structure": {"cell": {"a": 6.086, "b": 14.43, "c": 4.848, "beta": 120.44}, "sites": [["Pd", "4g", 0, 0.2211, 0], ["Pd", "4i", 0.2266, 0, 0.2875], ["Pd", "8j", 0.2365, 0.1027, 0.7958], ["B", "2c", 0, 0, 0.5], ["Bi", "4h", 0, 0.3309, 0.5]], "relaxed_in": "r²SCAN", "starting_structure": "a calculated one from the Alexandria database"}, "values": {"unscreened_plasma_energy_of_free_electrons_eV": 4.18, "least_unscreened_plasma_energy_over_polarisations_eV": 3.28, "polarisation_of_plasmon_and_onset": "in the direction in which the crystal conducts best", "lowest_plasmon_eV": null, "interband_onset_eV": null, "reflectance_percent": {"450 nm": 50, "550 nm": 52, "633 nm": 57, "650 nm": 58}, "permittivity_at_633_nm": {"ε1": -4.7, "ε2": 16}, "interband_ε2": {"0.5 eV": 79, "0.75 eV": 49, "1 eV": 41, "1.25 eV": 31, "1.5 eV": 23, "2 eV": 16, "3 eV": 11, "5 eV": 7.4}, "plasmonic_quality_−ε1/ε2_at_633_nm": 0.29, "colour_CIELAB": {"L*": 78, "a*": 2, "b*": 3, "C*": 4}, "sunlight_absorbed_by_an_opaque_piece_percent": 38, "daylight_through_a_10_nm_film_percent": 29, "width_of_hyperbolic_range_eV": 0.0, "absorption_of_a_small_sphere_in_water_um2_per_um3": {"400 to 700 nm": 19, "700 to 1350 nm": 4.9}, "mean_interband_ε2_from_800_to_2500_nm": 41}, "ground_state": {"method": "r²SCAN", "program": "dft", "energy_above_hull_meV_per_atom": 40, "magnetic_order": "none"}, "notes_on_the_results": {"notes": ["The free electrons' plasma energy is 4.18 eV (5.4 at 8° from c, 3.5 nearly perpendicular to the bc plane and 3.3 along b). The plasmon is given for light polarised in the direction in which the crystal conducts best. That polarisation's ε₁ first rises through zero at 9.11 eV, but with an ε₂ of 2.9 that is too damped to count as a plasmon. With such a loss a zero counts only if its width is under a fifth of its energy, and this one's width is 5.70 eV. That polarisation has no plasmon up to 24 eV.", "For light polarised in the direction in which the crystal conducts best, the ε₂ of the transitions between bands is already over 1 at 0.3 eV, the lowest energy that is looked at, so no onset is given.", "At 633 nm, depending on the polarisation, the reflectance runs from 55 to 59%, a contrast of 4 points.", "The absorption of a small sphere of it in water has no strong, clear peak between 0.5 and 5 eV, but rises to 68 μm² per μm³ by 5 eV. The sphere's plasmon needs ε₁ near −3.5 and a small ε₂.", "From 3.16 eV to 3.57 eV, ε₁ is negative for one polarisation and positive for another. But to count as hyperbolic it has to be larger in size than ε₂ in both, and no such range is 0.05 eV wide. Within that stretch it comes nearest at 3.32 eV, where ε is −2.0 + 12i nearly perpendicular to the bc plane and 0.39 + 10i along b."]}, "run_times": {"this_property": ["r²SCAN single point with independent-particle optics (11 atoms, 350 k-points, 175-point k-mesh for the optics, 187 bands, k·p interpolation between the k-points): 78 s on 16 vCPUs (AMD EPYC)."]}}